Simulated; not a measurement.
{"material": "amorphous SiO₂/largely crystalline HfO₂ with an oxide layer of 75% Ba and 25% Nb", "family": "dipole layers between amorphous silica and largely crystalline hafnia", "design": {"dopant": "Nb", "codopant": "Ba", "share": 75}, "added_cations_1e14_per_cm2": {"Ba": 5.44, "Nb": 1.81}, "method": "Learned potentials made this structure. NEP89 quenched the two films, and PET-MAD relaxed them, and then, with every mass set to 25 u, melted the middle of the stack at 5000 K, held it at 3200 K for 4.5 ps, cooled it to 1400 K in 9 ps and then to 100 K, and relaxed it. r²SCAN at 500 eV (PAW, Γ point, dipole correction) then relaxed it for up to 12 steps, towards 0.12 eV/Å. Atoms tagged 0 stayed where the potentials put them, and those tagged 2 moved as one body. The undoped stacks' and crystalline oxides' values were calculated beforehand in the DFT code, with the same PAW files. A threshold shift is the vacuum step of a blank, which is the same stack with a layer of HfO₂, less this stack's.", "check_against_measurements": "This method missed its check: for six elements, differences between mean shifts were 0.32 V off, where 0.25 was allowed and predicting no change gives 0.44. That supports a large change's direction, and not its size. The other quantities are unchecked. No measured shift was compared for Ba. No measured shift was compared for Nb.", "limits": "There is no silicon channel, gate metal or fixed charge, and the layer was put at the interface by hand. The potentials have no explicit long-range electrostatics. PET-MAD's energies favour large dipoles more than r²SCAN's do, so it probably exaggerates differences between layers. The slab's free faces can set its gap. The melt's height is fixed by an assumed volume for each oxide, which the added thickness mostly repeats.", "note": "This is one small glass. Its step scatters from glass to glass by 0.6 to 1.2 V, depending on the layer, so only the mean of many is a prediction. A state's shares are as the DFT code divides it among the atoms, and another division would give other shares.", "zero_of_the_shifts": "The blank only adds HfO₂ to HfO₂, which should shift nothing, yet its vacuum step lies 0.26 ± 0.05 V from that of the stack with no layer, for an unknown cause. So the zero of these shifts is unsure by about that much, and those from the blank were mostly more negative than the measured ones.", "threshold_shift_of_all_cells_V": {"mean": -1.18, "standard_error": 0.075, "cells": 127, "mean_from_the_stack_with_no_layer": -0.92}, "r2SCAN": {"vacuum_step_hafnia_less_silica_eV": -0.258, "slab_gap_eV": 3.384, "highest_filled_state_shares": {"O": 0.96, "Si": 0.0, "Hf": 0.04, "Ba": 0.0, "Nb": 0.0}, "lowest_empty_state_shares": {"O": 0.31, "Si": 0.02, "Hf": 0.04, "Ba": 0.01, "Nb": 0.63}, "threshold_shift_V": -0.749, "largest_force_left_eV_per_angstrom": 0.095, "dopants": {"Ba": {"effective_coordination_number": 5.53, "oxygen_bond_angstrom": 2.705, "share_of_its_oxygens_on_Si": 0.5, "share_of_its_oxygens_on_Hf": 0.54}, "Nb": {"effective_coordination_number": 5.16, "oxygen_bond_angstrom": 1.953, "share_of_its_oxygens_on_Si": 0.27, "share_of_its_oxygens_on_Hf": 0.64}}, "Si_O_Si_bridges": 42, "oxygens_on_one_Si": 12, "O_O_bonds": 0}, "structure_from_the_learned_potentials": {"cell_angstrom": [10.5, 10.5, 30.0], "elements": "O Si O Si O O O O O O Si O Si O O O O Si O Si O O O Si O O Si O O O O Si Si Si O O Si O Si O O O O O O O Si Si Si O Si O Si Si O Si O O O O Si O Si Si O O O O O O Si O O Hf O O Hf Hf Hf Hf O Hf O O Hf O Hf Hf Hf Hf O Hf O O O Hf O O Hf Hf O O O O O O O O O O O Hf Hf O O O O O Hf O Hf Hf O Hf Hf O O O Hf O O O O O O O Hf O O O O O O O O Ba O Ba O Nb O Nb O Ba O Ba O O O O O Ba Ba", "tags": "0111001110100100101001000110011000001110001100011101000001111011111110112112122221121222211112211221122221221212112122212112111222211211111212111111111111111111111", "positions_angstrom": [[3.092, 1.121, 7.771], [1.634, 10.471, 13.3], [4.963, 0.428, 15.273], [7.077, 10.23, 10.909], [2.183, 6.984, 5.979], [3.866, 6.94, 8.02], [1.459, 2.144, 9.845], [10.237, 8.41, 9.977], [1.746, 4.402, 12.292], [9.058, 6.115, 8.689], [0.611, 9.631, 10.613], [5.565, 9.463, 7.612], [1.804, 0.98, 8.736], [0.38, 6.073, 10.793], [3.583, 2.873, 5.957], [0.832, 9.074, 6.618], [9.444, 2.989, 10.388], [8.568, 6.41, 7.178], [1.879, 10.054, 9.616], [7.041, 9.083, 8.174], [3.903, 4.361, 8.254], [0.22, 0.129, 14.129], [1.005, 6.893, 8.291], [4.42, 4.039, 6.739], [9.868, 6.897, 6.289], [5.399, 5.826, 9.978], [8.366, 5.568, 13.304], [9.535, 0.22, 5.61], [8.294, 2.97, 8.239], [0.208, 2.398, 12.413], [1.27, 3.263, 14.635], [8.001, 0.454, 6.143], [0.483, 0.132, 6.345], [3.167, 1.306, 6.166], [6.786, 10.088, 5.405], [8.024, 4.979, 6.556], [3.492, 10.367, 15.628], [6.083, 8.026, 13.48], [7.586, 8.585, 13.366], [7.524, 7.674, 7.42], [7.779, 2.079, 5.964], [0.487, 0.898, 7.791], [6.954, 9.034, 9.762], [8.016, 9.65, 14.54], [7.997, 10.326, 7.672], [5.934, 3.531, 6.946], [3.774, 6.914, 6.376], [7.996, 2.625, 9.793], [0.618, 3.708, 13.257], [7.972, 1.438, 16.856], [7.532, 3.424, 6.888], [2.43, 6.855, 12.592], [3.947, 5.738, 9.127], [5.308, 9.598, 6.015], [4.627, 8.132, 5.664], [0.841, 7.464, 6.767], [4.285, 0.281, 5.598], [7.648, 1.091, 10.211], [5.635, 0.034, 11.499], [10.215, 0.459, 10.756], [0.148, 2.03, 10.851], [4.343, 5.45, 5.912], [10.364, 6.838, 9.462], [6.181, 4.844, 11.117], [6.776, 3.547, 10.32], [1.231, 9.31, 12.111], [3.738, 9.191, 16.719], [2.831, 5.856, 10.236], [7.563, 4.97, 14.584], [1.712, 0.873, 5.533], [1.849, 5.814, 11.526], [7.514, 5.48, 11.897], [3.652, 3.167, 22.589], [10.329, 5.162, 18.025], [10.045, 0.24, 19.206], [8.853, 8.413, 24.543], [10.443, 8.781, 18.024], [10.15, 3.162, 24.171], [2.238, 8.414, 23.07], [4.902, 3.162, 24.173], [6.373, 10.162, 22.781], [1.514, 2.909, 16.661], [2.853, 1.28, 16.219], [8.902, 6.661, 22.585], [1.042, 10.163, 20.449], [8.852, 1.415, 24.543], [10.149, 6.662, 24.171], [10.151, 10.161, 24.172], [7.487, 1.412, 23.068], [7.484, 3.326, 15.948], [4.718, 4.799, 20.071], [6.48, 3.524, 19.767], [8.42, 2.109, 14.53], [8.902, 10.161, 22.586], [3.604, 8.415, 24.546], [9.316, 1.94, 18.369], [8.617, 7.219, 13.497], [3.603, 4.919, 24.547], [2.237, 4.915, 23.072], [8.467, 6.885, 20.041], [6.792, 6.679, 18.875], [0.794, 4.912, 24.593], [3.603, 1.416, 24.546], [8.853, 4.914, 24.544], [1.124, 6.664, 22.782], [1.637, 6.517, 18.693], [8.903, 3.163, 22.585], [6.046, 8.412, 24.591], [10.029, 5.519, 20.094], [6.375, 3.162, 22.782], [0.007, 1.575, 16.507], [4.901, 10.162, 24.172], [4.776, 2.066, 17.043], [10.16, 8.232, 20.158], [6.045, 1.412, 24.594], [1.084, 4.885, 16.577], [1.124, 3.163, 22.784], [1.124, 10.164, 22.783], [7.488, 4.912, 23.068], [8.046, 2.324, 19.832], [2.236, 1.414, 23.072], [1.153, 6.628, 20.578], [2.079, 8.435, 21.054], [7.487, 8.413, 23.068], [5.53, 6.61, 20.353], [7.28, 5.177, 20.859], [9.298, 9.67, 16.707], [3.652, 10.164, 22.588], [4.9, 6.662, 24.171], [6.373, 6.662, 22.781], [3.653, 6.665, 22.587], [6.207, 3.414, 17.804], [3.206, 2.99, 18.136], [0.795, 8.413, 24.595], [1.801, 9.496, 18.78], [2.21, 1.338, 20.819], [3.275, 3.26, 20.21], [9.332, 7.022, 18.028], [2.176, 4.879, 20.958], [0.795, 1.412, 24.595], [5.022, 2.279, 20.319], [6.045, 4.911, 24.593], [7.08, 8.142, 20.94], [5.547, 3.124, 15.398], [3.736, 6.47, 16.629], [4.168, 8.542, 11.434], [1.268, 8.078, 16.706], [6.54, 9.222, 16.779], [8.8, 4.022, 17.354], [2.975, 7.662, 17.695], [9.88, 4.867, 13.343], [9.245, 0.607, 15.308], [5.424, 0.584, 18.031], [0.679, 7.363, 14.439], [2.544, 1.049, 12.631], [4.868, 1.946, 13.011], [2.595, 9.663, 14.417], [0.474, 3.175, 18.512], [5.11, 4.447, 12.218], [4.215, 7.706, 19.255], [7.982, 9.427, 12.01], [4.891, 5.732, 14.406], [4.804, 10.181, 20.286]]}, "structure_after_r2SCAN": {"cell_angstrom": [10.5, 10.5, 30.0], "elements": "O Si O Si O O O O O O Si O Si O O O O Si O Si O O O Si O O Si O O O O Si Si Si O O Si O Si O O O O O O O Si Si Si O Si O Si Si O Si O O O O Si O Si Si O O O O O O Si O O Hf O O Hf Hf Hf Hf O Hf O O Hf O Hf Hf Hf Hf O Hf O O O Hf O O Hf Hf O O O O O O O O O O O Hf Hf O O O O O Hf O Hf Hf O Hf Hf O O O Hf O O O O O O O Hf O O O O O O O O Ba O Ba O Nb O Nb O Ba O Ba O O O O O Ba Ba", "tags": "0111001110100100101001000110011000001110001100011101000001111011111110112112122221121222211112211221122221221212112122212112111222211211111212111111111111111111111", "positions_angstrom": [[3.092, 1.121, 7.771], [1.304, 10.391, 13.177], [4.533, 0.578, 15.08], [7.022, 10.276, 10.88], [2.183, 6.984, 5.979], [3.866, 6.94, 8.02], [1.464, 2.153, 9.836], [10.103, 8.48, 9.787], [1.593, 4.399, 12.109], [9.058, 6.115, 8.689], [0.486, 9.631, 10.523], [5.565, 9.463, 7.612], [1.804, 0.98, 8.736], [0.363, 6.252, 10.806], [3.583, 2.873, 5.957], [0.832, 9.074, 6.618], [9.448, 3.024, 10.358], [8.568, 6.41, 7.178], [1.827, 10.042, 9.605], [7.041, 9.083, 8.174], [3.903, 4.361, 8.254], [-0.096, 0.184, 13.97], [1.005, 6.893, 8.291], [4.42, 4.039, 6.739], [9.868, 6.897, 6.289], [5.397, 5.841, 9.917], [8.234, 5.641, 13.223], [9.535, 0.22, 5.61], [8.294, 2.97, 8.239], [0.105, 2.409, 12.404], [1.256, 3.455, 14.501], [8.001, 0.454, 6.143], [0.483, 0.132, 6.345], [3.167, 1.306, 6.166], [6.786, 10.088, 5.405], [8.024, 4.979, 6.556], [3.1, 10.466, 15.5], [5.945, 8.031, 13.287], [7.446, 8.611, 13.266], [7.524, 7.674, 7.42], [7.779, 2.079, 5.964], [0.487, 0.898, 7.791], [6.912, 9.066, 9.751], [7.693, 9.731, 14.427], [7.997, 10.326, 7.672], [5.934, 3.531, 6.946], [3.774, 6.914, 6.376], [7.989, 2.647, 9.793], [0.49, 3.779, 13.147], [7.574, 1.571, 16.641], [7.532, 3.424, 6.888], [2.466, 6.796, 12.577], [3.947, 5.738, 9.127], [5.308, 9.598, 6.015], [4.627, 8.132, 5.664], [0.841, 7.464, 6.767], [4.285, 0.281, 5.598], [7.624, 1.119, 10.182], [5.582, 0.118, 11.463], [10.16, 0.495, 10.69], [0.137, 2.044, 10.835], [4.343, 5.45, 5.912], [10.328, 6.89, 9.425], [6.146, 4.876, 11.06], [6.761, 3.57, 10.295], [0.952, 9.175, 12.034], [3.422, 9.32, 16.602], [2.789, 5.842, 10.182], [7.362, 5.05, 14.451], [1.712, 0.873, 5.533], [1.821, 5.849, 11.465], [7.46, 5.558, 11.789], [3.154, 3.394, 22.31], [9.821, 5.311, 17.825], [9.618, 0.442, 18.991], [8.354, 8.64, 24.264], [10.03, 8.945, 17.82], [9.651, 3.389, 23.892], [1.74, 8.642, 22.791], [4.403, 3.39, 23.894], [5.874, 10.39, 22.502], [1.133, 3.08, 16.526], [2.411, 1.336, 16.099], [8.403, 6.889, 22.306], [0.601, 10.386, 20.206], [8.354, 1.642, 24.264], [9.651, 6.889, 23.892], [9.652, 10.389, 23.893], [6.988, 1.64, 22.788], [7.097, 3.403, 15.735], [4.268, 4.964, 19.821], [6.01, 3.681, 19.522], [8.061, 2.191, 14.309], [8.403, 10.388, 22.307], [3.105, 8.642, 24.267], [8.87, 2.12, 18.171], [8.501, 7.276, 13.459], [3.104, 5.146, 24.268], [1.738, 5.143, 22.792], [7.989, 7.102, 19.779], [6.309, 6.912, 18.602], [0.295, 5.14, 24.314], [3.104, 1.643, 24.267], [8.354, 5.141, 24.265], [0.626, 6.892, 22.503], [1.098, 6.736, 18.418], [8.405, 3.39, 22.306], [5.548, 8.639, 24.312], [9.537, 5.726, 19.876], [5.876, 3.389, 22.503], [-0.388, 1.794, 16.282], [4.402, 10.389, 23.893], [4.353, 2.197, 16.793], [9.679, 8.434, 19.914], [5.547, 1.639, 24.315], [0.516, 5.034, 16.322], [0.625, 3.39, 22.505], [0.626, 10.392, 22.504], [6.989, 5.14, 22.789], [7.557, 2.455, 19.606], [1.738, 1.641, 22.792], [0.673, 6.832, 20.326], [1.595, 8.634, 20.788], [6.988, 8.64, 22.789], [5.069, 6.775, 20.117], [6.797, 5.385, 20.578], [8.889, 9.895, 16.581], [3.154, 10.391, 22.308], [4.402, 6.889, 23.892], [5.875, 6.889, 22.502], [3.154, 6.893, 22.308], [5.754, 3.558, 17.564], [2.79, 3.176, 17.888], [0.296, 8.64, 24.316], [1.374, 9.698, 18.552], [1.742, 1.578, 20.558], [2.816, 3.448, 19.988], [8.861, 7.2, 17.77], [1.706, 5.098, 20.676], [0.296, 1.639, 24.316], [4.552, 2.444, 20.077], [5.547, 5.139, 24.314], [6.589, 8.359, 20.666], [5.183, 3.235, 15.145], [3.104, 6.621, 16.27], [3.936, 8.775, 11.504], [0.868, 8.352, 16.472], [6.207, 9.356, 16.626], [8.318, 4.143, 17.214], [2.519, 7.814, 17.462], [9.731, 4.893, 13.252], [8.907, 0.722, 15.114], [5.044, 0.767, 17.808], [0.629, 7.101, 14.42], [2.264, 0.866, 12.392], [4.511, 2.05, 12.805], [2.271, 9.657, 14.314], [0.039, 3.374, 18.337], [5.05, 4.489, 12.136], [3.719, 7.812, 19.028], [7.943, 9.462, 11.952], [4.66, 5.845, 14.262], [4.347, 10.342, 20.015]]}, "run_times": ["melt and quench of 2 cells with the learned potential PET-MAD, 64 runs (163 atoms): 2,901 to 10,385 s each on 4 vCPUs (AMD EPYC, Intel Xeon).", "r²SCAN relaxation, 127 runs (163 atoms): 127 to 1,508 s each on 16 vCPUs (AMD EPYC, Intel Xeon).", "HSE06 single point, 4 runs (163 atoms): 476 to 915 s each on 16 vCPUs (AMD EPYC, Intel Xeon)."]}